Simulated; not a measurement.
{"formula": "KLi2OsBr8", "space_group": "P-1", "property": "magnetic ground state among collinear orders", "method": {"name": "r²SCAN+rVV10", "program": "dft", "known_error": "On insulators without a U in our tests, it told rightly whether a magnet has a net moment or is an antiferromagnet in 124 of 135, missed measured ordered moments by 0.4 μB on average, and gave an order to 9 of 22 that really have none. Its competing phases and elements may have used any of our builds. Put on one zero, their energies agreed within 0.13 meV per atom in nine of ten, but about one magnetic run in fifty ended in another state."}, "notes": ["The moments are spins alone, and a site's is that within a sphere whose radius is about 0.4 of its atom's shortest bond. That holds only a third to three quarters of a 4d or 5d ion's spin.", "A label such as Br1 counts that element's sites, in the structure's order.", "The values with spin–orbit coupling rest on a further run, with no atom moved and the spins started along c. All the others leave it out.", "Without a U, the gap in r²SCAN+rVV10 of a compound with moments on an open d shell can be several times too narrow.", "With spin–orbit coupling a gap in r²SCAN+rVV10 is usually too narrow, so it needn't be nearer the real one than the gap without.", "The magnetic orders were compared without spin–orbit coupling, which is strong on Os, and can change which is lowest."], "caution": "Some of these results are doubtful; see the notes after them.", "structure": {"cell": {"a": 6.346, "b": 6.859, "c": 9.118, "alpha": 115.53, "beta": 94.73, "gamma": 95.94}, "sites": [["K", "1a", 0, 0, 0], ["Li", "2i", 0.3968, 0.3286, 0.828], ["Os", "1b", 0, 0, 0.5], ["Br", "2i", 0.0493, 0.7075, 0.2272], ["Br", "2i", 0.1797, 0.8109, 0.6375], ["Br", "2i", 0.3426, 0.2136, 0.5125], ["Br", "2i", 0.4696, 0.2855, 0.079]], "relaxed_in": "r²SCAN+rVV10", "starting_structure": "a calculated one from the Alexandria database"}, "values": {"magnetic_order": "antiferromagnetic", "kind_of_order_is_decided_in_this_method": true, "net_moment_μB_per_formula_unit": 0.0, "site_moments_μB": {"Os": [1.65, -1.65], "Br1": [0.04, -0.04], "Br2": [0.1, -0.1], "Br3": [0.08, -0.08]}, "with_spin_orbit": {"sizes_of_spin_moments_μB": {"Os": 1.56}}, "without_it_on_the_same_k_points": {"sizes_of_spin_moments_μB": {"Os": 1.65}}, "list_of_orders": [{"order": "the ground state's order (spins opposed in all of the Os–Os pairs at 6.39 Å, all at 6.88 Å and none at 8.70 Å)", "energy_meV_per_magnetic_atom": -31}, {"order": "spins opposed in all of the Os–Os pairs at 6.39 Å, all at 6.88 Å and all at 8.70 Å", "energy_meV_per_magnetic_atom": -29}, {"order": "spins opposed in all of the Os–Os pairs at 6.39 Å, none at 6.88 Å and none at 8.70 Å", "energy_meV_per_magnetic_atom": -23}, {"order": "spins opposed in all of the Os–Os pairs at 6.39 Å, none at 6.88 Å and all at 8.70 Å", "energy_meV_per_magnetic_atom": -21}, {"order": "parallel spins", "energy_meV_per_magnetic_atom": 0}]}, "ground_state": {"method": "r²SCAN+rVV10", "program": "dft", "energy_above_hull_meV_per_atom": 73}, "notes_on_the_results": {"notes": ["By their coarse meshes of k-points, the list's energies can be several meV off.", "Started from a learned potential's guess instead, DFT relaxes the crystal into another form, with space group P-1 and 28.44 Å³ per atom, which is 14 meV per atom lower, and which the energy above the hull doesn't count. That form is antiferromagnetic, with moments of up to 1.60 μB within atomic spheres.", "Spins are opposed in all of the Os–Os pairs at 6.35 Å and in all at 6.86 Å. The spins form alternating (1 −1 1) layers, 4.6 Å apart. With its spins parallel, the net moment is 3.00 μB per formula unit, which counts the spin outside the spheres too.", "This is the lowest state found from 13 collinear starts. The list's distances and energies, per Os, are from rougher runs with fewer k-points, on the structure relaxed from parallel spins. With the two compared states relaxed and with the full k-points, this state lies 30 meV per Os below parallel spins. The list leaves out further states, from −10.4 up."]}}